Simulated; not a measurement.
{"formula": "NaHg2O2Br", "space_group": "P6_222", "property": "Bader charges", "method": {"name": "r²SCAN, with Bader's analysis of the density", "program": "our DFT code", "known_error": "In our tests on over 100 crystals, our DFT code's and VASP's mean charges of an element differed by 0.01 e in the median, and by about 0.3 e at most, in perchlorates, where our DFT code's match a calculation with all the electrons."}, "notes": ["A Bader charge is not an oxidation state: in a salt it's usually smaller, and in an alloy it also counts how the atoms share the space.", "Our own script averages the atoms' charges, and gives any maximum of the density on a bond between two like atoms of a non-metal or metalloid to those atoms.", "The values leave out spin–orbit coupling.", "The remaining notes are on the crystal's structure and ground state.", "The gap in r²SCAN is typically 20 to 30% too narrow, by our tests.", "With spin–orbit coupling a gap in r²SCAN is usually too narrow, so it needn't be nearer the real one than the gap without."], "structure": {"cell": {"a": 6.592, "c": 9.815}, "sites": [["Na", "3a", 0, 0, 0], ["Hg", "6f", 0.5, 0, 0.1699], ["O", "6j", 0.1479, 0.2958, 0.5], ["Br", "3d", 0.5, 0, 0.5]], "relaxed_in": "r²SCAN", "starting_structure": "a calculated one from the Open Quantum Materials Database"}, "values": {"mean_charges_e": {"Na": 0.89, "Hg": 0.9, "O": -1.02, "Br": -0.65}, "mean_basin_volumes_Å3": {"Na": 9.3, "Hg": 23.3, "O": 15.6, "Br": 36.1}}, "ground_state": {"method": "r²SCAN", "program": "our DFT code", "energy_above_hull_meV_per_atom": 0, "magnetic_order": "none"}, "run_times": {"this_property": ["Our DFT code, r²SCAN single point with Bader charges (18 atoms, 144 k-points): 44 s on 4 vCPUs (Intel Xeon)."]}}